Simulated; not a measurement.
{"formula": "RbCr(C2O4)2·2H2O", "space_group": "C2/m", "property": "lattice thermal conductivity", "of": {"temperature_K": 300}, "method": {"name": "the phonons' Boltzmann equation with three-phonon, four-phonon and isotope scattering but none by spins, and wave-like tunnelling between branches, on forces from r²SCAN+U", "program": "The DFT code, phono3py 4.13 and FourPhonon 1.3, with our own scripts for the force constants", "known_error": "In our tests near 300 K, some in PBEsol, crystals that were too anharmonic for this method or had imaginary modes came out at 0.3 to 4 times the measured value."}, "notes": ["The forces are those of the ferromagnetic state that was calculated, at 0 K. Heat that the spins carry is left out, and so is their scattering of phonons. That scattering would lower the lattice's part, above all where the spins are disordered. In our test at 300 K, MnF₂, MnO and MnTe, and NiO and Fe₂O₃ with a U, came out at 0.7 to 1.4 times their measured conductivities, but Cr₂O₃ at 3.4 times.", "An element's sites are numbered in the order in which the structure lists them.", "Wavevectors q are in the reciprocal axes of the conventional cell.", "The remaining notes are on the crystal's structure and ground state.", "In our tests on oxides, the gap in r²SCAN with a U missed measured ones by 0.5 eV on average, and was about as often too wide as too narrow.", "r²SCAN+U can choose the wrong magnetic order, or give one to a crystal that really has none."], "caution": "Some of these results are doubtful; see the notes after them.", "structure": {"cell": {"a": 6.648, "b": 7.22, "c": 10.214, "beta": 91.55}, "sites": [["Rb", "2a", 0, 0, 0], ["Cr", "2d", 0, 0.5, 0.5], ["H", "8j", 0.1521, 0.1122, 0.4028], ["C", "8j", 0.129, 0.3922, 0.2541], ["O", "4i", 0.2107, 0, 0.4444], ["O", "8j", 0.064, 0.3204, 0.3622], ["O", "8j", 0.1883, 0.3047, 0.1612]], "relaxed_in": "r²SCAN+U (U = 1 eV on Cr)", "starting_structure": "a measured one from the Crystallography Open Database"}, "values": {"conductivity_W_per_m_K": null}, "ground_state": {"method": "r²SCAN+U", "program": "dft", "energy_above_hull_meV_per_atom": 46, "magnetic_order": "ferromagnetic", "kind_of_order_is_decided_in_this_method": false}, "notes_on_the_results": {"notes": ["The conductivity isn't settled, since the calculation gives its phonons a mean width of 9.5% of their frequencies, which is too wide for the method, whose limit is 8%. That width may be the method's error, since the crystal has stiff bonds, with phonons up to 3302 cm⁻¹, and where such bonds swing, as in a molecular ion, this method can overstate four-phonon scattering. Without four-phonon scattering, whose calculated rates are unsure once they are so high, the mean width would be 3.5%. The fitted force constants give no imaginary phonon.", "The solution itself came to 0.89 W/(m K), as a mean over directions. That and the figures below may be far off, and count as no values. In our tests, crystals that were too anharmonic mostly came out at 0.4 to 0.9 times their measured conductivities, but CuI at 4 times. The force constants were fitted to the forces in 70 randomly displaced supercells, with Born charges found by perturbation theory with PBEsol+U, on the crystal as relaxed in that, with a U of 2.8 eV on Cr.", "By direction, the solution came to 0.70 W/(m K) along a, 1.02 along b and 0.95 along c, and its principal values are 0.59, 1.02 and 1.05. The lowest lies 28° from the normal to b and c.", "The heat capacity is 1.84 MJ/(m³ K). In displacements as large as classical thermal motion's, the cubic forces are 15% of the harmonic ones. The strongest bonds set that figure, which says little of a loosely held atom. Over all the modes, most of which carry little heat, the phonons' widths are on average 9.5% of their frequencies, and would be 3.5% without four-phonon scattering. Four-phonon collisions make 36% of the scattering of those that carry the heat.", "Half of the heat is carried by phonons below 42 cm⁻¹, and nine tenths below 158, in a spectrum that reaches 3302 and whose widest gap runs from 1787 to 3185. Half is carried by free paths of over 5.1 nm, in modes that hold 1.00% of the heat capacity. Half is carried by phonons that are faster than 1.9 km/s, and half by those that live longer than 2.5 ps. These medians follow whichever modes still carry the heat, so more scattering can raise them.", "By frequency, in steps of 50 cm⁻¹ from zero, the shares of the heat are 63, 24, 3, 2, 1, 2, 1 and 0%, with 5% above 400. By branch, counted from the lowest at each wavevector, the first 6 carry 26, 25, 19, 7, 5 and 2%, and the other 54 together 15%.", "These are the 8 modes with the largest shares of the heat on this mesh of 350 wavevectors, each with its number of equivalent wavevectors, its frequency, speed and lifetime, and their joint share: branch 3 at q = (1/7, 0, 0), ×2, 26 cm⁻¹, 3.7 km/s, 9.2 ps, 4.0%; branch 2 at q = (1/7, 1/5, 0), ×4, 29 cm⁻¹, 3.3 km/s, 5.8 ps, 4.0%; branch 1 at q = (1/7, 0, 0), ×2, 15 cm⁻¹, 2.0 km/s, 23 ps, 3.0%; branch 1 at q = (1/7, 0, 1/5), ×2, 20 cm⁻¹, 2.5 km/s, 17 ps, 2.8%; branch 2 at q = (0, 1/5, 1/5), ×4, 30 cm⁻¹, 3.0 km/s, 4.4 ps, 2.6%; branch 3 at q = (0, 0, 1/5), ×2, 29 cm⁻¹, 4.7 km/s, 4.0 ps, 2.4%; branch 3 at q = (0, 1/5, 0), ×2, 42 cm⁻¹, 3.8 km/s, 3.1 ps, 2.0%; branch 1 at q = (0, 1/5, 0), ×2, 17 cm⁻¹, 1.8 km/s, 14 ps, 1.9%. The modes nearest Γ also stand for the longer waves that the mesh misses, so their shares, and those of the lowest frequencies, depend on the mesh. The four-phonon rates are sampled at random, so the lifetime and share of a mode that is scattered mostly that way can be far off.", "It would be 45% higher without four-phonon scattering, the same with one isotope of each element, and the same by relaxation times. Tunnelling between modes gives 43% of it, or 0.38 W/(m K), which is left out of the shares of the heat above. Our own correction for the longest sound waves, which phono3py's mesh samples poorly, gives 9% of the conductivity. In grains of 100 nm, whose walls scatter every phonon, it is 0.83 W/(m K), or 93% as much. That includes 0.38 W/(m K) of tunnelling, which was calculated again with the walls' scattering added to the modes' widths. Of the heat in those grains, tunnelling aside, half is carried below 44 cm⁻¹ and nine tenths below 180, and the lowest three branches carry 67%. With tunnelling, the conductivity within such a grain is 0.64 W/(m K) along a, 0.98 along b and 0.88 along c. Tunnelling isn't calculated again for the mean values without four-phonon scattering and with one isotope of each element, but is held at 0.38 W/(m K).", "By the fitted force constants, the lowest optical mode at Γ is 53 cm⁻¹, moving the atoms mostly along a, with 55% of its kinetic energy on Rb, 27% on O (14% on O2) and 16% on Cr; and the lowest mode of the waves that double the cell, at q = (0, 0, 1/2), is 29 cm⁻¹, moving the atoms mostly along a, with 57% of its kinetic energy on O (30% on O2 and 16% on O1), 27% on Cr and 14% on C. Under 40 cm⁻¹ the fit can be off by tens of cm⁻¹, and can hide a weak instability. A mode can be low because its atoms are heavy, so these shares needn't show which atom is held most loosely.", "At 300 K its phonons are strongly damped. Heat then also shifts their frequencies, which is left out, and can change the value by a third or more. The widths and the four-phonon share may be too high, and the conductivity too low, since the crystal has stiff bonds, with phonons up to 3302 cm⁻¹, and where such bonds swing, as in a molecular ion, this method can overstate four-phonon scattering. Hydrogen's zero-point motion is large, and its effect on the force constants is left out. In our test, r²SCAN gave LiH 1.5 times its measured conductivity, and NaH 3 times a pressed pellet's.", "A separate calculation of its harmonic spectrum, by frozen waves, found no imaginary mode at its own wavevectors.", "The remaining notes are on the crystal's structure and ground state.", "The magnetic order is undecided, since the lowest states are too close to rank with confidence.", "The gap depends on the order: in r²SCAN+U and on the same k-points, another state, with opposed spins and no net moment, has a gap that is 0.08 eV wider."]}, "run_times": {"this_property": ["Drawing of randomly displaced supercells: 2 s on 4 vCPUs (Intel Xeon).", "r²SCAN+U single point, 74 runs (spin-polarised): from 9 s (80 atoms, 4 k-points) to 35 s (100 atoms, 2×2×2 k-mesh) on 16 vCPUs, summing to 23 min.", "PBEsol+U single point (20 atoms, 48 k-points, spin-polarised): 12 s on 4 vCPUs (AMD EPYC).", "PBEsol+U single point (20 atoms, 180 k-points, spin-polarised): 8 s on 16 vCPUs (AMD EPYC).", "PBEsol+U relaxation (20 atoms, 48 k-points, spin-polarised, 7 steps): 12 s on 16 vCPUs (AMD EPYC).", "PBEsol+U single point with band energies, 2 runs (20 atoms, 180 k-points, spin-polarised): 15 s (bands at 42 k-points) and 16 s (bands at 72 k-points) on 16 vCPUs (AMD EPYC).", "PBEsol+U DFPT permittivity and Born charges with their ground state (20 atoms, 48 k-points, further k-points of its own for the field's response, spin-polarised): 22 s on 16 vCPUs (AMD EPYC).", "phono3py and FourPhonon, phonon Boltzmann transport with three-phonon scattering and randomly sampled four-phonon processes, after a fit of force constants to given forces (20 atoms, 350 three-phonon q-points): 8.7 min on 16 vCPUs (AMD EPYC).", "Together these used 8.9 vCPU-hours."]}}